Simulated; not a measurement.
{"formula": "CaNi4SbAs2", "space_group": "P4/mmm", "property": "optical response and colour of a metal", "method": {"name": "r²SCAN", "program": "dft", "known_error": "In our tests on 21 metals, its reflectance near 633 nm missed the measured one by 4 percentage points in the median, but by 19 to 28 in copper, TiN and AuAl₂, and in an earlier test by 38 in VN."}, "notes": ["The spectrum is that of independent particles, without local fields or spin–orbit coupling. The free electrons' damping isn't calculated, but taken as 0.1 eV. The transitions between bands are smeared by 0.1 eV, and their lifetimes, which would smooth peaks and dips, are left out.", "A reflectance is a flat surface's at normal incidence, and the colour is that of its mirror reflection in daylight. They and ε are means over polarisations. The film is free-standing and has that mean ε, and the sunlight is AM1.5G. The sphere is far smaller than the wavelength, and a value for a range is a mean over photon energy.", "The lowest plasmon is taken as the first energy at which ε₁ rises through zero with an ε₂ under 2, or under 5 if that zero is sharp. The strongest peak of energy loss can lie far higher. Over 8 eV ε₁ often grazes zero, so the plasmon can be many eV wide, and another zero could have counted. Its energy hasn't been tested against measurement."], "structure": {"cell": {"a": 4.096, "c": 7.718}, "sites": [["Ca", "1a", 0, 0, 0], ["Ni", "4i", 0, 0.5, 0.3099], ["Sb", "1b", 0, 0, 0.5], ["As", "2h", 0.5, 0.5, 0.1686]], "relaxed_in": "r²SCAN", "starting_structure": "a calculated one from the Alexandria database"}, "values": {"unscreened_plasma_energy_of_free_electrons_eV": 4.46, "least_unscreened_plasma_energy_over_polarisations_eV": 3.59, "polarisation_of_plasmon_and_onset": "across c", "lowest_plasmon_eV": 16.54, "interband_onset_eV": null, "reflectance_percent": {"450 nm": 42, "550 nm": 44, "633 nm": 49, "650 nm": 49}, "permittivity_at_633_nm": {"ε1": -1.4, "ε2": 12}, "interband_ε2": {"0.5 eV": 40, "0.75 eV": 35, "1 eV": 25, "1.25 eV": 16, "1.5 eV": 13, "2 eV": 12, "3 eV": 9.0, "5 eV": 6.5}, "plasmonic_quality_−ε1/ε2_at_633_nm": 0.12, "colour_CIELAB": {"L*": 73, "a*": 2, "b*": 4, "C*": 5}, "sunlight_absorbed_by_an_opaque_piece_percent": 45, "daylight_through_a_10_nm_film_percent": 38, "width_of_hyperbolic_range_eV": 0.0, "absorption_of_a_small_sphere_in_water_um2_per_um3": {"400 to 700 nm": 22, "700 to 1350 nm": 8.5}, "mean_interband_ε2_from_800_to_2500_nm": 24}, "ground_state": {"method": "r²SCAN", "program": "dft", "energy_above_hull_meV_per_atom": 85, "magnetic_order": "none"}, "notes_on_the_results": {"notes": ["The free electrons' plasma energy is 4.46 eV (4.8 across c and 3.6 along c). The plasmon is given for light polarised across c, where the crystal conducts best. That polarisation's ε₁ first rises through zero at 1.71 eV, but with an ε₂ of 12 that is too damped to count as a plasmon. The lowest zero that is sharp, or has little loss, is the plasmon at 16.54 eV.", "Up to 8 eV, the mean ε₂ of the transitions between bands has a local peak of 7.7 at 7.0 eV. For light polarised across c, the ε₂ of the transitions between bands is already over 1 at 0.3 eV, the lowest energy that is looked at, so no onset is given. A clear window, in which it stays under 1 just above the plasmon, is looked for only where the plasmon lies under 5 eV.", "At 633 nm, depending on the polarisation, it reflects 46% across c and 54% along c, a contrast of 8 points.", "The absorption of a small sphere of it in water has no strong, clear peak between 0.5 and 5 eV, but rises to 57 μm² per μm³ by 5 eV. The sphere's plasmon needs ε₁ near −3.5 and a small ε₂.", "From 1.97 eV to 2.53 eV, ε₁ is negative for one polarisation and positive for another, and that is the widest of several such stretches. But to count as hyperbolic it has to be larger in size than ε₂ in both, and no such range is 0.05 eV wide. Within that stretch it comes nearest at 2.40 eV, where ε is 2.1 + 11i across c and −1.7 + 8.6i along c."]}, "run_times": {"this_property": ["r²SCAN single point with independent-particle optics (8 atoms, 486 k-points, 131 bands, k·p interpolation between the k-points): 94 s on 4 vCPUs (Intel Xeon)."]}}